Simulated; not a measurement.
{"formula": "CsSc(SeO3)2", "space_group": "Pnma", "property": "electric field gradients and quadrupole couplings", "method": {"name": "r²SCAN", "program": "dft", "known_error": "In our tests on 74 crystals, 83 quadrupole couplings of various elements lay typically 10% from the measured ones, and within 25% four times in five, though small ones can be far off."}, "notes": ["The gradients are for atoms at rest. Vzz is the tensor's principal value of largest size. A coupling is the size of eQVzz/h, for the isotope's tabulated quadrupole moment Q (Stone, IAEA, INDC(NDS)-0833, 2021). A site's number counts its element's sites in the structure's order.", "The remaining notes are on the crystal's structure and ground state.", "The gap in r²SCAN is typically 20 to 30% too narrow, by our tests."], "values": {"sites": {"Cs": {"Vzz_1e21_V_per_m2": -6.08, "asymmetry": 0.63, "isotope": "133Cs", "quadrupole_coupling_size_MHz": 0.504, "highest_NQR_line_MHz": 0.104}, "Sc": {"Vzz_1e21_V_per_m2": 1.03, "asymmetry": 0.62, "Vzz_axis": "at 49° to its shortest bond (to O)", "isotope": "45Sc", "quadrupole_coupling_size_MHz": 5.5, "highest_NQR_line_MHz": 1.13}, "Se1": {"Vzz_1e21_V_per_m2": -34.5, "asymmetry": 0.01}, "Se2": {"Vzz_1e21_V_per_m2": -34.5, "asymmetry": 0.07}, "O1": {"Vzz_1e21_V_per_m2": 13.4, "asymmetry": 0.07, "isotope": "17O", "quadrupole_coupling_size_MHz": 8.32, "highest_NQR_line_MHz": 2.49}, "O2": {"Vzz_1e21_V_per_m2": 13.5, "asymmetry": 0.01, "isotope": "17O", "quadrupole_coupling_size_MHz": 8.37, "highest_NQR_line_MHz": 2.51}, "O3": {"Vzz_1e21_V_per_m2": 13.6, "asymmetry": 0.02, "isotope": "17O", "quadrupole_coupling_size_MHz": 8.44, "highest_NQR_line_MHz": 2.53}, "O4": {"Vzz_1e21_V_per_m2": 13.3, "asymmetry": 0.06, "isotope": "17O", "quadrupole_coupling_size_MHz": 8.26, "highest_NQR_line_MHz": 2.48}}}, "structure": {"cell": {"a": 17.629, "b": 5.629, "c": 7.015}, "sites": [["Cs", "4c", 0.1064, 0.25, 0.1299], ["Sc", "4c", 0.3705, 0.25, 0.1465], ["Se", "4c", 0.0314, 0.25, 0.6091], ["Se", "4c", 0.2505, 0.25, 0.5844], ["O", "4c", 0.315, 0.25, 0.405], ["O", "4c", 0.4348, 0.25, 0.8848], ["O", "8d", 0.0524, 0.0139, 0.7518], ["O", "8d", 0.1953, 0.0164, 0.5209]], "relaxed_in": "r²SCAN", "starting_structure": "a measured one from the Crystallography Open Database"}, "ground_state": {"method": "r²SCAN", "program": "dft", "energy_above_hull_meV_per_atom": 0, "magnetic_order": "none"}, "run_times": {"this_property": ["r²SCAN single point with electric field gradients (40 atoms, 72 k-points): 28 s on 16 vCPUs (AMD EPYC)."]}}